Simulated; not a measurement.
{"formula": "Sc6MoO12", "space_group": "R-3", "property": "refractive index and optical absorption", "method": {"name": "r²SCAN by independent particles, moved to HSE06's gap, without excitons, local fields, phonons or spin–orbit coupling", "program": "dft", "known_error": "In our tests on 54 crystals with direct gaps over 1.2 eV, it missed the refractive index measured below the gap by 3% on average, while Abbe numbers were about a quarter too high, and absorption near the edge was often only half the measured."}, "notes": ["The onsets share the error of HSE06's gap. In our tests on 25 oxides of early transition metals to which it gave 2 to 4 eV, HSE06 missed the measured gap, mostly an edge of absorption, by 0.4 eV on average, and was usually too wide.", "The remaining notes are on the crystal's structure and ground state.", "The gap in r²SCAN is typically 20 to 30% too narrow, by our tests."], "structure": {"cell": {"a": 9.228, "c": 8.729}, "sites": [["Sc", "18f", 0.0336, 0.2504, 0.6391], ["Mo", "3a", 0, 0, 0], ["O", "18f", 0.0251, 0.185, 0.8798], ["O", "18f", 0.0245, 0.217, 0.3946]], "relaxed_in": "r²SCAN", "starting_structure": "a calculated one from the Alexandria database"}, "values": {"refractive_index_at_long_wavelengths": 2.2, "electronic_permittivity": 4.86, "refractive_index_at_589_nm": 2.29, "refractive_index_at_589_nm_by_polarisation": {"across c": 2.3, "along c": 2.26}, "birefringence_at_long_wavelengths": 0.035, "birefringence_at_589_nm": 0.033, "abbe_number": 19, "onset_of_direct_absorption_at_1_per_μm_eV": 3.93, "onset_above_band_gap_eV": 0.13, "onset_of_direct_absorption_at_10_per_μm_eV": 4.01, "direct_absorption_at_589_nm_per_μm": 0, "efficiency_of_an_ideal_solar_cell_0.5_μm_thick_by_direct_absorption_percent": 0.1}, "ground_state": {"method": "r²SCAN", "program": "dft", "energy_above_hull_meV_per_atom": 9, "magnetic_order": "none"}, "notes_on_the_results": {"notes": ["Every transition is moved up by 1.01 eV, which makes the least direct gap 3.93 eV, as in HSE06. The band gap in HSE06 is 3.80 eV, and without phonons nothing is absorbed between the two.", "The transition across r²SCAN's least direct gap, at Γ, is weak: its Kane energy 2|p|²/m is 0.33 eV, as a mean over polarisations (0.00 across c and 0.98 along c). The first transition at that point whose mean Kane energy is 1 eV or more lies 0.25 eV higher. But absorption is strong just above that gap, so the transition across the least direct gap doesn't describe the edge.", "The polarisations' onsets lie close together: their spread, from where one reaches 1 per μm to where all do, is 0.03 eV.", "Up to 11 eV, the mean ε₂, smoothed, has peaks of 5.6 at 4.6 eV, 6.3 at 7.8 eV and 7.4 at 9.8 eV."]}, "run_times": {"this_property": ["HSE06 single point with band energies (19 atoms, 54 k-points, bands at 6 k-points): 84 s on 16 vCPUs (AMD EPYC).", "r²SCAN single point with independent-particle optics, 2 runs (19 atoms, 100 k-points): 14 s (1 k-point for the optics, 64 empty bands) and 3.6 min (85 empty bands) on 4 vCPUs (AMD EPYC).", "Together these used 38 vCPU-minutes."]}}